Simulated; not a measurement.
{"formula": "Na4Ag3PbF12", "space_group": "Im-3", "property": "refractive index and optical absorption", "method": {"name": "r²SCAN by independent particles, moved to HSE06's gap, without excitons, local fields, phonons or spin–orbit coupling", "program": "dft", "known_error": "We have no test on magnets, and in our tests on 54 other crystals with direct gaps over 1.2 eV, it missed the refractive index measured below the gap by 3% on average."}, "notes": ["In a magnet one shift for all transitions is crude, and those within an ion's own shell, which colour many such crystals, are missing. If p, d or f levels of Pb form a band edge, spin–orbit coupling mixes them, which can brighten a weak or forbidden transition, though not one that parity forbids.", "The onsets share the error of HSE06's gap. We have no test on such magnets, and in our tests on 44 magnetic insulators of 3d metals HSE06 missed the measured gap by 0.7 eV on average.", "The remaining notes are on the crystal's structure and ground state.", "r²SCAN can choose the wrong magnetic order, or give one to a crystal that really has none."], "caution": "The crystal's structure or ground state is in some doubt; see the notes after the results.", "values": {"refractive_index_at_long_wavelengths": 1.65, "electronic_permittivity": 2.74, "refractive_index_at_589_nm": 1.69, "abbe_number": 25, "onset_of_direct_absorption_at_1_per_μm_eV": 3.77, "onset_above_band_gap_eV": 0.72, "onset_of_direct_absorption_at_10_per_μm_eV": 4.87, "direct_absorption_at_589_nm_per_μm": 0, "efficiency_of_an_ideal_solar_cell_0.5_μm_thick_by_direct_absorption_percent": 0.3}, "structure": {"cell": {"a": 8.169}, "sites": [["Na", "8c", 0.25, 0.25, 0.25], ["Ag", "6b", 0, 0.5, 0.5], ["Pb", "2a", 0, 0, 0], ["F", "24g", 0, 0.1641, 0.3036]], "relaxed_in": "r²SCAN", "starting_structure": "a calculated one from the Alexandria database"}, "ground_state": {"method": "r²SCAN", "program": "dft", "energy_above_hull_meV_per_atom": 26, "magnetic_order": "ferromagnetic", "kind_of_order_is_decided_in_this_method": false}, "notes_on_the_results": {"notes": ["Every transition is moved up by 1.60 eV, which makes the least direct gap 3.64 eV, as in HSE06. The band gap in HSE06 is 3.05 eV, and without a phonon or the flip of a spin nothing is absorbed between the two.", "The transition across r²SCAN's least direct gap, at Γ, is forbidden or nearly so: its Kane energy 2|p|²/m is under 0.01 eV. The first transition at that point whose mean Kane energy is 1 eV or more lies 1.76 eV higher.", "Up to 11 eV, the mean ε₂, smoothed by 0.1 eV, has peaks of 0.33 at 4.2 eV, 3.1 at 5.7 eV, 2.9 at 8.5 eV and 2.0 at 9.4 eV.", "Sunlight (AM1.5G) offers 1.6 mA/cm² above the band gap of 3.05 eV, of which a film 500 nm thick on a mirror, with no reflection at its front, absorbs 0.1 by direct transitions. With only the radiative loss of a perfect absorber with that gap, a film's efficiency would be 0.3%.", "The remaining notes are on the crystal's structure and ground state.", "The magnetic order is undecided, since the lowest states are too close to rank with confidence.", "Without a U, the gap in r²SCAN of a compound with moments on an open d shell can be several times too narrow."]}, "run_times": {"this_property": ["HSE06 single point with band energies (20 atoms, 3×3×3 k-mesh, bands at 3 k-points, spin-polarised): 40 s on 16 vCPUs (Intel Xeon).", "r²SCAN single point with independent-particle optics (20 atoms, 6×6×6 k-mesh, 157 bands, k·p interpolation between the k-points, spin-polarised): 18 s on 16 vCPUs (AMD EPYC).", "r²SCAN single point with independent-particle optics (20 atoms, 6×6×6 k-mesh, 1 k-point for the optics, 29 empty bands, spin-polarised): 15 s on 16 vCPUs (Intel Xeon).", "Together these used 19 vCPU-minutes."]}}